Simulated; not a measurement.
{"formula": "Y2Rh5Ga4", "space_group": "Fmmm", "property": "plasma frequency and Fermi velocity", "method": {"name": "r²SCAN", "program": "The DFT code and BoltzTraP2 26.3.1", "known_error": "In our tests on 28 metals, its plasma frequencies missed the measured ones by 13% in the median and were mostly too high, most of all in the magnets Fe and FeSn, at 1.7 and 2.6 times the measured."}, "notes": ["BoltzTraP2 interpolated the bands from 1240 irreducible k-points. The sums over the Fermi surface are at 300 K, without spin–orbit coupling. The plasma frequency is Drude's, unscreened. All electrons are taken to have one mean free path λ, which isn't calculated. Correlations that make electrons heavier are left out."], "values": {"plasma_frequency_eV": 3.38, "rms_fermi_velocity_1e5_m_per_s": 4.1, "resistivity_times_mean_free_path_1e-16_ohm_m2": 20.1, "lowest_plasma_frequency_eV": 2.06, "highest_plasma_frequency_eV": 5.01, "resistivity_times_mean_free_path_along_best_axis_1e-16_ohm_m2": 10.7, "resistivity_times_mean_free_path_along_worst_axis_1e-16_ohm_m2": 43.6}, "structure": {"cell": {"a": 5.675, "b": 9.439, "c": 14.588}, "sites": [["Y", "8i", 0, 0, 0.3772], ["Rh", "4a", 0, 0, 0], ["Rh", "8e", 0.25, 0.25, 0], ["Rh", "8f", 0.25, 0.25, 0.25], ["Ga", "16m", 0, 0.1567, 0.1308]], "relaxed_in": "r²SCAN", "starting_structure": "a calculated one from the Alexandria database"}, "ground_state": {"method": "r²SCAN", "program": "dft", "energy_above_hull_meV_per_atom": 78, "magnetic_order": "none"}, "notes_on_the_results": {"notes": ["The plasma frequency is 5.01 eV along c, 2.20 along b and 2.06 along a, with a root mean square of 3.38. On their own k-mesh, these sums have 0.46 states per eV and atom at the Fermi level.", "The resistivity times λ is 10.7 × 10⁻¹⁶ Ω m² along c, 30.8 along b and 43.6 along a, with a harmonic mean of 20.1."]}, "run_times": {"this_property": ["r²SCAN single point with band energies, 7 runs (11 atoms, 245 k-points): from 9 s (bands at 79 k-points) to 34 s (bands at 1,240 k-points) on 16 vCPUs (AMD EPYC), summing to 2.4 min.", "BoltzTraP2, band interpolation and Boltzmann transport, 4 runs (11 atoms, 8 bands): from 4 s (79 irreducible k-points) to 14 s (1,240 irreducible k-points) on 4 vCPUs (AMD EPYC), summing to 30 s.", "Together these used 40 vCPU-minutes."]}}